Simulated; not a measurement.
{"formula": "ZnVAsO6", "space_group": "P-31c", "property": "electric field gradients and quadrupole couplings", "method": {"name": "r²SCAN", "program": "dft", "known_error": "In our tests on 74 crystals, 83 quadrupole couplings of various elements lay typically 10% from the measured ones, and within 25% four times in five, though small ones can be far off."}, "notes": ["The gradients are for atoms at rest. Vzz is the tensor's principal value of largest size. A coupling is the size of eQVzz/h, for the isotope's tabulated quadrupole moment Q (Stone, IAEA, INDC(NDS)-0833, 2021).", "The remaining notes are on the crystal's structure and ground state.", "The gap in r²SCAN is typically 20 to 30% too narrow, by our tests."], "caution": "Some of these results are doubtful; see the notes after them.", "structure": {"cell": {"a": 4.841, "c": 8.911}, "sites": [["Zn", "2b", 0, 0, 0], ["V", "2c", "1/3", "2/3", 0.25], ["As", "2d", "2/3", "1/3", 0.25], ["O", "12i", 0.0069, 0.3661, 0.6368]], "relaxed_in": "r²SCAN", "starting_structure": "a calculated one from the Alexandria database"}, "values": {"sites": {"Zn": {"Vzz_1e21_V_per_m2": -0.134, "asymmetry": 0.0, "isotope": "67Zn", "quadrupole_coupling_size_MHz": 0.395, "highest_NQR_line_MHz": 0.118}, "V": {"Vzz_1e21_V_per_m2": 2.56, "asymmetry": 0.0, "isotope": "51V", "quadrupole_coupling_size_MHz": 3.22, "highest_NQR_line_MHz": 0.689}, "As": {"Vzz_1e21_V_per_m2": 0.24, "asymmetry": 0.0, "Vzz_axis": "along c", "isotope": "75As", "quadrupole_coupling_size_MHz": 1.78, "highest_NQR_line_MHz": 0.889}, "O": {"Vzz_1e21_V_per_m2": 7.12, "asymmetry": 0.89, "isotope": "17O", "quadrupole_coupling_size_MHz": 4.41, "highest_NQR_line_MHz": 1.19}}}, "ground_state": {"method": "r²SCAN", "program": "dft", "energy_above_hull_meV_per_atom": 81, "magnetic_order": "none"}, "notes_on_the_results": {"notes": ["By Löwdin's projections, As's p orbital along the axis of Vzz holds 0.65 electrons, and the two across it 0.66 each on average. These counts move charge from anions to cations, so they compare only between sites with like neighbours, and to about 0.03 electron. So small an imbalance says little about the gradient.", "Where the asymmetry is near 1, Vzz's sign and axis say little."]}, "run_times": {"this_property": ["r²SCAN single point with electric field gradients (18 atoms, 320 k-points): 17 s on 4 vCPUs (Intel Xeon).", "r²SCAN single point (18 atoms, 320 k-points): 23 s on 4 vCPUs (Intel Xeon).", "Together these used 2.7 vCPU-minutes."]}}